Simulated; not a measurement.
{"formula": "NiF2", "space_group": "Pbcn", "property": "effective masses", "method": {"name": "r²SCAN+U without spin–orbit coupling or phonons, as the bare bands' conductivity masses, averaged over each edge's carriers at 300 K", "program": "The DFT code and BoltzTraP2 26.3.1"}, "notes": ["A carrier's mass is the harmonic mean over directions.", "The distance to the next band is the least at one k-point, among the states within 0.1 eV of the edge.", "The moments are held in their order, which a real crystal may have lost at 300 K. Another order, even of nearly the same energy, can halve or double a heavy mass.", "These masses can depend strongly on the U, and with the same U two codes differed by a quarter in one of our tests. Real carriers in such a crystal may hop as small polarons, which are left out.", "Coordinates of k are in the reciprocal axes of the conventional cell.", "The remaining notes are on the crystal's structure and ground state.", "In our tests on five chlorides and bromides, the gap in r²SCAN with a U was up to 1.5 eV too narrow. We have tested no fluoride, whose gap may be several eV too narrow.", "r²SCAN+U can choose the wrong magnetic order, or give one to a crystal that really has none."], "caution": "Some of these results are doubtful; see the notes after them.", "values": {"electron_mass_mₑ": 4.8, "electron_masses_by_direction_mₑ": {"along b": 4.1, "along a": 4.2, "along c": 7.3}, "electron_density_of_states_mass_mₑ": 7.2, "effective_density_of_conduction_states_at_300_K_per_cm3": 4.9e+20, "conduction_bottom_at": "near k = (0.36, 0.5, 0.27)", "distance_to_the_next_conduction_band_of_its_spin_eV": 0.0, "hole_mass_mₑ": 5.8, "hole_masses_by_direction_mₑ": {"along c": 4.8, "along a": 6.4, "along b": 6.7}, "hole_density_of_states_mass_mₑ": 12, "effective_density_of_valence_states_at_300_K_per_cm3": 1e+21, "valence_top_at": "Γ", "distance_to_the_next_valence_band_of_its_spin_eV": 0.0}, "structure": {"cell": {"a": 4.548, "b": 5.638, "c": 5.122}, "sites": [["Ni", "4c", 0, 0.1458, 0.25], ["F", "8d", 0.2354, 0.1165, 0.5816]], "relaxed_in": "r²SCAN+U (U = 2.4 eV on Ni)", "starting_structure": "a calculated one from the Alexandria database"}, "ground_state": {"method": "r²SCAN+U", "program": "dft", "energy_above_hull_meV_per_atom": 10, "magnetic_order": "antiferromagnetic"}, "notes_on_the_results": {"notes": ["The conduction band comes within 0.02 eV of its bottom at a point near k = (0.37, 0.5, 0.27) too.", "The remaining notes are on the crystal's structure and ground state.", "The crystal lies 10 meV per atom above another structure of this formula, a measured one (COD 2100985) in space group P4_2/mnm."], "on_the_method": {"known_error": "We have no test on magnets or on bands as narrow as its electrons' and holes', whose masses depend strongly on the functional and the U, and whose real carriers often hop as small polarons."}}, "run_times": {"this_property": ["r²SCAN+U single point with band energies, 6 runs (12 atoms, 300 k-points, spin-polarised): from 8 s (bands at 2 k-points) to 25 s (bands at 302 k-points) on 16 vCPUs, summing to 1.9 min.", "BoltzTraP2, band interpolation and Boltzmann transport (12 atoms, 22 bands, 626 irreducible k-points): 16 s on 4 vCPUs (AMD EPYC).", "Together these used 31 vCPU-minutes."]}}